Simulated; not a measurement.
{"material": "Al₀.₂₅Ga₀.₇₅N/GaN on GaN(10−10)", "family": "junctions of wurtzite nitrides and oxides", "design": {"substrate": "GaN", "face": "10-10", "first": "Al0.25Ga0.75N", "second": "GaN"}, "junction": "Al₀.₂₅Ga₀.₇₅N/GaN on GaN(10−10)", "substrate": "GaN", "face": "10-10", "method": "VASP. Each layer is strained to the substrate's lattice and relaxed in r²SCAN+rVV10. Its band edges are HSE06's, plus the shift that spin–orbit coupling gives the valence edge in r²SCAN. A superlattice of the two, relaxed in r²SCAN, lines them up. An alloy's conduction edge is the centre of its lowest unfolded valley.", "check_against_measurements": {"summary": "Against ten measured wurtzite junctions, all with GaN or ZnO as one side, changes in the barrier for holes were worse than predicting none. That comes from ScAlN on GaN, which missed a second-hand value (Jin et al., 2020, as quoted by Lonergan et al., 2026) by 0.79 eV. Our DFT code gives the same barrier within 0.01, and the cause is unchecked. Scandium was left out of these rules after that was seen. The other nine missed by 0.07 on average, where their measured barriers average only 0.11 and none is over 0.25, so they miss the bar too. Of four barriers for electrons, two came out at about half the measured value, and one at over twice it. Larger barriers are unchecked, and the gaps weren't scored.", "properties": {"barrier for electrons": {"bar": "missed, with only four measured junctions against the six needed, which were 0.18 eV off on barriers that average 0.33", "least_change_taken_as_resolved": "0.35 eV"}, "barrier for holes": {"bar": "missed, with an error in a change of 0.25 eV, or 0.09 without one junction with scandium, where predicting no change has 0.17 and the bar is half of that", "least_change_taken_as_resolved": "0.35 eV"}}, "failed": {"barrier for holes, counting one junction with scandium, which was then left out of the family": "an error in a change of 0.25 eV, against a bar of 0.09 and 0.17 for predicting no change"}}, "limits": "The atoms are at rest and the interfaces abrupt. Each layer is taken as coherent and uniform, whether or not it could be grown so. This method's gaps are mostly too small, by up to about 0.3 eV in cubic III–V compounds, 0.5 in cubic II–VI ones and 0.9 in ZnO, so it can close a narrow gap that is really open. An alloy's small cell can split its top valence bands without any strain, which lifts its valence edge. The small cell also mixes the valleys, so the conduction edge can lie 0.3 eV above the cell's lowest level, and is then uncertain by about 0.1.", "definition": "A barrier is the step in energy that a carrier meets in passing from the first layer into the second, as the mean of the superlattice's two interfaces. For electrons it is the second layer's conduction edge less the first's, and for holes the first layer's valence edge less the second's.", "barriers_eV": {"HSE06": {"electrons": -0.24, "holes": -0.155}, "HSE06 with spin–orbit coupling": {"electrons": -0.24, "holes": -0.158}}, "alignment_as_calculated": "of type I, with both carriers in the second layer, though its smaller barrier is near enough to zero for the method's error to change the type", "first_layer": {"material": "Al0.25Ga0.75N", "cell": "one special quasirandom structure of 32 atoms", "unstrained_a_by_Vegards_law_A": 3.162, "mean_strain_in_plane_percent": 0.83, "strain_along_growth_axis_percent": -0.52, "mean_tensile_stress_in_plane_GPa": 3.3, "mean_bond_lengths_A": {"Al–N": 1.901, "Ga–N": 1.952}, "band_gap_eV": {"HSE06": 3.619, "HSE06 with spin–orbit coupling": 3.62}, "HSE06_valleys_above_conduction_edge_eV": {"Γ": [0.0], "U": [1.88, 1.83, 1.87], "K": [2.56], "M": [2.9, 2.68, 2.88]}, "r2SCAN_splitting_of_top_two_valence_bands_by_strain_and_the_cells_low_symmetry_eV": 0.078, "structure_before_relaxing": {"cell_A": [[10.362, 0.0, 0.0], [0.0, 6.364, 0.0], [0.0, -3.182, 5.45]], "symbols": ["Al", "N", "Ga", "N", "Ga", "N", "Al", "N", "Ga", "N", "Ga", "N", "Ga", "N", "Ga", "N", "Ga", "N", "Ga", "N", "Ga", "N", "Ga", "N", "Al", "N", "Ga", "N", "Al", "N", "Ga", "N"], "positions_A": [[1.295, 0.0, 1.817], [3.238, 0.0, 1.817], [3.886, 1.591, 0.908], [0.648, 1.591, 0.908], [1.295, -1.591, 4.541], [3.238, -1.591, 4.541], [3.886, 0.0, 3.633], [0.648, 0.0, 3.633], [1.295, 3.182, 1.817], [3.238, 3.182, 1.817], [3.886, 4.773, 0.908], [0.648, 4.773, 0.908], [1.295, 1.591, 4.541], [3.238, 1.591, 4.541], [3.886, 3.182, 3.633], [0.648, 3.182, 3.633], [6.476, 0.0, 1.817], [8.419, 0.0, 1.817], [9.067, 1.591, 0.908], [5.829, 1.591, 0.908], [6.476, -1.591, 4.541], [8.419, -1.591, 4.541], [9.067, 0.0, 3.633], [5.829, 0.0, 3.633], [6.476, 3.182, 1.817], [8.419, 3.182, 1.817], [9.067, 4.773, 0.908], [5.829, 4.773, 0.908], [6.476, 1.591, 4.541], [8.419, 1.591, 4.541], [9.067, 3.182, 3.633], [5.829, 3.182, 3.633]]}, "structure_after_relaxing": {"cell_A": [[10.362, 0.0, 0.0], [0.0, 6.364, 0.0], [0.0, -3.182, 5.448]], "symbols": ["Al", "N", "Ga", "N", "Ga", "N", "Al", "N", "Ga", "N", "Ga", "N", "Ga", "N", "Ga", "N", "Ga", "N", "Ga", "N", "Ga", "N", "Ga", "N", "Al", "N", "Ga", "N", "Al", "N", "Ga", "N"], "positions_A": [[1.299, -0.002, 1.817], [3.214, -0.004, 1.849], [3.884, 1.586, 0.914], [0.673, 1.555, 0.934], [1.302, -1.59, 4.536], [3.271, -1.56, 4.512], [3.881, 0.002, 3.628], [0.667, 0.002, 3.599], [1.292, 3.184, 1.814], [3.243, 3.184, 1.812], [3.894, 4.776, 0.911], [0.664, 4.809, 0.931], [1.304, 1.589, 4.538], [3.265, 1.558, 4.515], [3.906, 3.179, 3.634], [0.641, 3.179, 3.64], [6.465, 0.0, 1.82], [8.416, 0.0, 1.811], [9.066, 1.593, 0.913], [5.843, 1.625, 0.935], [6.463, -1.582, 4.536], [8.422, -1.586, 4.534], [9.067, 0.007, 3.634], [5.787, 0.037, 3.655], [6.47, 3.184, 1.815], [8.374, 3.182, 1.806], [9.056, 4.771, 0.906], [5.864, 4.74, 0.897], [6.456, 1.585, 4.538], [8.363, 1.585, 4.534], [9.044, 3.175, 3.633], [5.874, 3.148, 3.619]]}}, "second_layer": {"material": "GaN", "cell": "four atoms", "unstrained_a_by_Vegards_law_A": 3.182, "mean_strain_in_plane_percent": 0.0, "strain_along_growth_axis_percent": -0.0, "mean_tensile_stress_in_plane_GPa": 0.0, "mean_bond_lengths_A": {"Ga–N": 1.947}, "band_gap_eV": {"HSE06": 3.224, "HSE06 with spin–orbit coupling": 3.222}, "HSE06_valleys_above_conduction_edge_eV": {"Γ": [-0.0], "U": [2.18, 2.18, 2.18], "K": [3.11], "M": [3.15, 3.15, 3.15]}, "r2SCAN_splitting_of_top_two_valence_bands_eV": 0.004, "structure_before_relaxing": {"cell_A": [[5.181, 0.0, 0.0], [0.0, 3.182, 0.0], [0.0, -1.591, 2.756]], "symbols": ["Ga", "N", "Ga", "N"], "positions_A": [[1.295, 0.0, 1.837], [3.238, 0.0, 1.837], [3.886, 1.591, 0.919], [0.648, 1.591, 0.919]]}, "structure_after_relaxing": {"cell_A": [[5.181, 0.0, 0.0], [0.0, 3.182, 0.0], [0.0, -1.591, 2.756]], "symbols": ["Ga", "N", "Ga", "N"], "positions_A": [[1.291, 0.0, 1.837], [3.243, 0.0, 1.837], [3.881, 1.591, 0.919], [0.652, 1.591, 0.919]]}}, "superlattice_before_relaxing": {"cell_A": [[10.362, 0.0, 0.0], [0.0, 6.364, 0.0], [0.0, 0.0, 21.919]], "symbols": ["Al", "N", "Ga", "N", "Ga", "N", "Al", "N", "Ga", "N", "Ga", "N", "Ga", "N", "Ga", "N", "Ga", "N", "Ga", "N", "Ga", "N", "Ga", "N", "Al", "N", "Ga", "N", "Al", "N", "Ga", "N", "Al", "N", "Ga", "N", "Ga", "N", "Al", "N", "Ga", "N", "Ga", "N", "Ga", "N", "Ga", "N", "Ga", "N", "Ga", "N", "Ga", "N", "Ga", "N", "Al", "N", "Ga", "N", "Al", "N", "Ga", "N", "Ga", "N", "Ga", "N", "Ga", "N", "Ga", "N", "Ga", "N", "Ga", "N", "Ga", "N", "Ga", "N", "Ga", "N", "Ga", "N", "Ga", "N", "Ga", "N", "Ga", "N", "Ga", "N", "Ga", "N", "Ga", "N", "Ga", "N", "Ga", "N", "Ga", "N", "Ga", "N", "Ga", "N", "Ga", "N", "Ga", "N", "Ga", "N", "Ga", "N", "Ga", "N", "Ga", "N", "Ga", "N", "Ga", "N", "Ga", "N", "Ga", "N", "Ga", "N"], "positions_A": [[1.299, 6.362, 1.817], [3.214, 6.36, 1.849], [3.884, 1.586, 0.914], [0.673, 1.555, 0.934], [1.302, 4.774, 4.536], [3.271, 4.804, 4.512], [3.881, 0.002, 3.628], [0.667, 0.002, 3.599], [1.292, 3.184, 1.814], [3.243, 3.184, 1.812], [3.894, 4.776, 0.911], [0.664, 4.809, 0.931], [1.304, 1.589, 4.538], [3.265, 1.558, 4.515], [3.906, 3.179, 3.634], [0.641, 3.179, 3.64], [6.465, 0.0, 1.82], [8.416, 0.0, 1.811], [9.066, 1.593, 0.913], [5.843, 1.625, 0.935], [6.463, 4.782, 4.536], [8.422, 4.778, 4.534], [9.067, 0.007, 3.634], [5.787, 0.037, 3.655], [6.47, 3.184, 1.815], [8.374, 3.182, 1.806], [9.056, 4.771, 0.906], [5.864, 4.74, 0.897], [6.456, 1.585, 4.538], [8.363, 1.585, 4.534], [9.044, 3.175, 3.633], [5.874, 3.148, 3.619], [1.299, 3.18, 7.265], [3.214, 3.178, 7.297], [3.884, 4.768, 6.362], [0.673, 4.737, 6.382], [1.302, 1.592, 9.984], [3.271, 1.622, 9.961], [3.881, 3.184, 9.076], [0.667, 3.184, 9.048], [1.292, 0.002, 7.262], [3.243, 0.002, 7.261], [3.894, 1.594, 6.36], [0.664, 1.627, 6.38], [1.304, 4.771, 9.987], [3.265, 4.74, 9.964], [3.906, 6.361, 9.082], [0.641, 6.361, 9.088], [6.465, 3.182, 7.268], [8.416, 3.182, 7.26], [9.066, 4.775, 6.362], [5.843, 4.807, 6.384], [6.463, 1.6, 9.984], [8.422, 1.596, 9.982], [9.067, 3.189, 9.083], [5.787, 3.219, 9.103], [6.47, 0.002, 7.263], [8.374, 6.364, 7.255], [9.056, 1.589, 6.354], [5.864, 1.558, 6.345], [6.456, 4.767, 9.986], [8.363, 4.767, 9.983], [9.044, 6.357, 9.081], [5.874, 6.33, 9.067], [1.291, 0.0, 12.734], [3.243, -0.0, 12.734], [3.881, 1.591, 11.815], [0.652, 1.591, 11.815], [1.291, 4.773, 15.489], [3.243, 4.773, 15.489], [3.881, 6.364, 14.571], [0.652, 0.0, 14.571], [1.291, 3.182, 18.245], [3.243, 3.182, 18.245], [3.881, 4.773, 17.326], [0.652, 4.773, 17.326], [1.291, 1.591, 21.001], [3.243, 1.591, 21.0], [3.881, 3.182, 20.082], [0.652, 3.182, 20.082], [1.291, 3.182, 12.734], [3.243, 3.182, 12.734], [3.881, 4.773, 11.815], [0.652, 4.773, 11.815], [1.291, 1.591, 15.489], [3.243, 1.591, 15.489], [3.881, 3.182, 14.571], [0.652, 3.182, 14.571], [1.291, 0.0, 18.245], [3.243, -0.0, 18.245], [3.881, 1.591, 17.326], [0.652, 1.591, 17.326], [1.291, 4.773, 21.001], [3.243, 4.773, 21.0], [3.881, 6.364, 20.082], [0.652, -0.0, 20.082], [6.472, 0.0, 12.734], [8.424, -0.0, 12.734], [9.062, 1.591, 11.815], [5.833, 1.591, 11.815], [6.472, 4.773, 15.489], [8.424, 4.773, 15.489], [9.062, 6.364, 14.571], [5.833, 0.0, 14.571], [6.472, 3.182, 18.245], [8.424, 3.182, 18.245], [9.062, 4.773, 17.326], [5.833, 4.773, 17.326], [6.472, 1.591, 21.001], [8.424, 1.591, 21.0], [9.062, 3.182, 20.082], [5.833, 3.182, 20.082], [6.472, 3.182, 12.734], [8.424, 3.182, 12.734], [9.062, 4.773, 11.815], [5.833, 4.773, 11.815], [6.472, 1.591, 15.489], [8.424, 1.591, 15.489], [9.062, 3.182, 14.571], [5.833, 3.182, 14.571], [6.472, 0.0, 18.245], [8.424, -0.0, 18.245], [9.062, 1.591, 17.326], [5.833, 1.591, 17.326], [6.472, 4.773, 21.001], [8.424, 4.773, 21.0], [9.062, 6.364, 20.082], [5.833, -0.0, 20.082]]}, "superlattice_after_relaxing": {"cell_A": [[10.362, 0.0, 0.0], [0.0, 6.364, 0.0], [0.0, 0.0, 21.919]], "symbols": ["Al", "N", "Ga", "N", "Ga", "N", "Al", "N", "Ga", "N", "Ga", "N", "Ga", "N", "Ga", "N", "Ga", "N", "Ga", "N", "Ga", "N", "Ga", "N", "Al", "N", "Ga", "N", "Al", "N", "Ga", "N", "Al", "N", "Ga", "N", "Ga", "N", "Al", "N", "Ga", "N", "Ga", "N", "Ga", "N", "Ga", "N", "Ga", "N", "Ga", "N", "Ga", "N", "Ga", "N", "Al", "N", "Ga", "N", "Al", "N", "Ga", "N", "Ga", "N", "Ga", "N", "Ga", "N", "Ga", "N", "Ga", "N", "Ga", "N", "Ga", "N", "Ga", "N", "Ga", "N", "Ga", "N", "Ga", "N", "Ga", "N", "Ga", "N", "Ga", "N", "Ga", "N", "Ga", "N", "Ga", "N", "Ga", "N", "Ga", "N", "Ga", "N", "Ga", "N", "Ga", "N", "Ga", "N", "Ga", "N", "Ga", "N", "Ga", "N", "Ga", "N", "Ga", "N", "Ga", "N", "Ga", "N", "Ga", "N", "Ga", "N"], "positions_A": [[1.297, 6.365, 1.82], [3.209, 6.365, 1.86], [3.882, 1.584, 0.917], [0.667, 1.552, 0.931], [1.299, 4.774, 4.534], [3.269, 4.804, 4.515], [3.878, 0.003, 3.634], [0.663, 0.003, 3.6], [1.289, 3.182, 1.809], [3.239, 3.182, 1.812], [3.882, 4.781, 0.92], [0.668, 4.813, 0.933], [1.3, 1.59, 4.537], [3.262, 1.559, 4.519], [3.902, 3.178, 3.636], [0.638, 3.179, 3.637], [6.461, 0.006, 1.83], [8.412, 0.001, 1.809], [9.064, 1.592, 0.906], [5.844, 1.628, 0.933], [6.46, 4.78, 4.536], [8.419, 4.778, 4.535], [9.064, 0.007, 3.635], [5.784, 0.039, 3.663], [6.468, 3.178, 1.824], [8.372, 3.182, 1.801], [9.064, 4.773, 0.909], [5.845, 4.739, 0.945], [6.453, 1.585, 4.544], [8.36, 1.586, 4.536], [9.041, 3.175, 3.632], [5.871, 3.144, 3.625], [1.296, 3.18, 7.262], [3.21, 3.179, 7.298], [3.881, 4.769, 6.365], [0.67, 4.737, 6.38], [1.3, 1.597, 9.981], [3.267, 1.626, 9.963], [3.878, 3.184, 9.075], [0.662, 3.183, 9.039], [1.288, 0.001, 7.262], [3.239, 0.002, 7.265], [3.89, 1.594, 6.364], [0.662, 1.626, 6.379], [1.301, 4.766, 9.981], [3.26, 4.736, 9.964], [3.901, 6.361, 9.088], [0.639, 6.362, 9.092], [6.462, 3.182, 7.268], [8.413, 3.182, 7.265], [9.063, 4.775, 6.365], [5.841, 4.807, 6.384], [6.46, 1.595, 9.978], [8.417, 1.596, 9.994], [9.064, 3.187, 9.09], [5.784, 3.217, 9.104], [6.467, 0.001, 7.261], [8.372, 6.364, 7.26], [9.053, 1.589, 6.358], [5.861, 1.557, 6.348], [6.454, 4.769, 9.976], [8.358, 4.766, 9.992], [9.041, 6.358, 9.089], [5.869, 6.328, 9.059], [1.292, -0.003, 12.729], [3.247, -0.004, 12.723], [3.883, 1.595, 11.814], [0.658, 1.594, 11.816], [1.294, 4.773, 15.489], [3.246, 4.774, 15.487], [3.884, 6.363, 14.564], [0.657, -0.0, 14.568], [1.294, 3.182, 18.249], [3.246, 3.182, 18.244], [3.885, 4.773, 17.325], [0.656, 4.772, 17.327], [1.293, 1.586, 21.002], [3.247, 1.588, 20.998], [3.884, 3.183, 20.083], [0.657, 3.183, 20.09], [1.293, 3.184, 12.737], [3.246, 3.185, 12.735], [3.892, 4.768, 11.808], [0.649, 4.769, 11.812], [1.294, 1.591, 15.488], [3.247, 1.59, 15.485], [3.885, 3.183, 14.569], [0.655, 3.182, 14.572], [1.295, 0.0, 18.243], [3.247, 0.0, 18.242], [3.885, 1.591, 17.324], [0.656, 1.592, 17.326], [1.293, 4.778, 21.004], [3.248, 4.776, 21.0], [3.885, 6.364, 20.078], [0.655, -0.0, 20.077], [6.474, -0.006, 12.723], [8.427, -0.001, 12.736], [9.065, 1.592, 11.824], [5.833, 1.589, 11.817], [6.475, 4.774, 15.487], [8.427, 4.774, 15.489], [9.066, 6.363, 14.57], [5.836, -0.003, 14.562], [6.475, 3.182, 18.245], [8.427, 3.182, 18.241], [9.065, 4.773, 17.325], [5.837, 4.774, 17.326], [6.474, 1.595, 21.006], [8.428, 1.591, 20.989], [9.065, 3.183, 20.076], [5.836, 3.183, 20.081], [6.473, 3.187, 12.722], [8.426, 3.182, 12.739], [9.054, 4.771, 11.813], [5.851, 4.775, 11.768], [6.474, 1.59, 15.482], [8.427, 1.59, 15.488], [9.064, 3.183, 14.572], [5.837, 3.185, 14.563], [6.475, -0.0, 18.248], [8.426, 0.0, 18.24], [9.065, 1.591, 17.324], [5.837, 1.59, 17.324], [6.474, 4.77, 21.012], [8.428, 4.774, 20.992], [9.065, 6.364, 20.074], [5.838, -0.0, 20.091]]}, "run_times": ["r²SCAN+rVV10 relaxation of a strained layer in VASP, 2 runs (4 to 32 atoms): 87 to 1,181 s each on 16 vCPUs (Intel Xeon).", "r²SCAN and HSE06 levels of a strained layer in VASP, 2 runs (4 to 32 atoms): 257 to 1,701 s each on 16 vCPUs (AMD EPYC, Intel Xeon).", "r²SCAN levels of a strained layer, without and with spin–orbit coupling, in VASP, 2 runs (4 to 32 atoms): 47 to 593 s each on 16 vCPUs (AMD EPYC).", "r²SCAN relaxation of the superlattice in VASP (128 atoms): 1,139 s on 60 vCPUs (Intel Xeon)."]}